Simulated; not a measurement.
{"material": "amorphous Y₀.₆Nb₀.₄O₁.₉ on GaAs", "family": "amorphous insulators on silicon, germanium and other cubic channels", "design": {"channel": "GaAs", "host": "Y", "guest": "Nb", "share": 0.4, "nitrogen": 0}, "what": "one periodic stack of amorphous Y₀.₆Nb₀.₄O₁.₉ and GaAs(001), with two interfaces", "formula": "Ga48Nb17Y25As40O92", "method": "A stack is periodic, with two abrupt interfaces on GaAs(001), and has no native oxide, interlayer, hydrogen or fixed charge. Both of the channel's faces end in Ga. The insulator has just enough extra anions to take the electrons of the faces' cut bonds. The insulator was melted and quenched between the faces by the learned potential PET-MAD, with every mass set to 25 u, under restraints that keep the channel whole, its back bonds free of anions, the anions apart and the film unpolarised. Then r²SCAN relaxed it for up to about eight steps at one k-point, with the channel's inner planes held, and lined up the two sides by the potentials at their atoms. The insulator's edges are medians over 6 cells of the glass alone, which PET-MAD quenched and r²SCAN relaxed. They are from PBE0 with 1/ε∞ of exact exchange, in one snapshot of PET-MAD's zero-point and 300 K vibrations. The channel's edges are HSE06's at r²SCAN's lattice, with the valence edge raised as spin–orbit coupling raises r²SCAN's. The code is our DFT code, but for the channel's lattice and spin–orbit shift and the glass's ε∞, which are VASP's.", "check_against_measurements": {"summary": "This method failed its check, against internal photoemission from one group on 12 channels and photoemission from seven groups on silicon. Between channels, a change in the insulator's conduction edge over the channel's valence edge was 0.68 eV off (root mean square), where 0.5 was allowed and predicting no change gives 0.70. A change of insulator was 0.69 eV off for electrons, against 0.64, and 0.87 for holes, against 0.92. Without silica, both were about twice as far off as predicting no change. Against internal photoemission, the conduction edges of insulators other than silica lay 0.5 eV too low on silicon, on average, and 0.5 eV too high on germanium. Barriers for holes were 0.7 eV too high on average, and Al₂O₃'s and HfO₂'s on silicon 0.9 to 2.3 eV too high. Nine of the alloy channels weren't compared, SiGe among them. The channel's gap, which the barrier for electrons subtracts, is unchecked, as are the density, the permittivity and the bonds.", "properties": {}}, "caveats": ["The potential feels no long-range field, and it sets where the ions near the interface end up, and so the interface's dipole. Melting eight pairs again in r²SCAN moved their mean barriers by up to 0.7 eV, and the standard errors leave that out.", "A stack has a gap if r²SCAN gives it over 0.3 eV at its one k-point. The others are averaged in, and the mean is unsound if they are the majority.", "By our own rule, a cell is partly crystallised if its cations' strongest Bragg peak is over half a perfect crystal's. Glassy ones have 0.15 to 0.4 of it, and some lie between.", "The hybrid's gaps of these glasses can miss those of real films by about 2 eV either way. Silica's is 9.9 eV against a measured 8.9 (Afanas'ev and Stesmans, 2000)."], "this_stack": {"electron_barrier_ev": 0.936, "hole_barrier_ev": 3.518, "r2scan_gap_at_one_k_point_ev": 1.615}, "mean_of_all_stacks": {"electron_barrier_ev": 1.422, "hole_barrier_ev": 3.033, "percent_with_a_gap": 100.0}, "partly_crystallised": false, "strongest_bragg_peak_of_the_cations": 0.173, "mean_atom_of_the_channel_faces": {"bonds_to_insulator_anions": 2.125, "bonds_to_insulator_cations": 0.062, "bonds_along_the_face": 0.0, "share_with_under_four_bonds": 0.0}, "largest_force_left_ev_angstrom": 0.154, "quench_ps": 13.8, "structure_from_learned_potential": {"lattice_angstrom": [[11.336, 0.0, 0.0], [0.0, 11.336, 0.0], [0.0, 0.0, 32.807]], "sites_fractional": [["Ga", 0.0201, 0.03, 0.4369], ["Ga", 0.2248, 0.2525, 0.4321], ["Ga", 0.9754, 0.4969, 0.4291], ["Ga", 0.3079, 0.7749, 0.4359], ["Ga", 0.4824, 0.9949, 0.4352], ["Ga", 0.7769, 0.2634, 0.4287], ["Ga", 0.5224, 0.5179, 0.4298], ["Ga", 0.7132, 0.7467, 0.43], ["As", 0.118, 0.3849, 0.3871], ["As", 0.3707, 0.1349, 0.393], ["As", 0.1286, 0.871, 0.3982], ["As", 0.3797, 0.6257, 0.3882], ["As", 0.6286, 0.3726, 0.3901], ["As", 0.8799, 0.1189, 0.3865], ["As", 0.6067, 0.8804, 0.3863], ["As", 0.8579, 0.6318, 0.3893], ["Ga", 0.0014, 0.2508, 0.3448], ["Ga", 0.2484, 0.9995, 0.3495], ["Ga", 0.9986, 0.7529, 0.3493], ["Ga", 0.2472, 0.5005, 0.3452], ["Ga", 0.4969, 0.2489, 0.3469], ["Ga", 0.7472, 0.9978, 0.3454], ["Ga", 0.4984, 0.75, 0.343], ["Ga", 0.7492, 0.5005, 0.3451], ["As", 0.125, 0.125, 0.3024], ["As", 0.375, 0.375, 0.3024], ["As", 0.125, 0.625, 0.3024], ["As", 0.375, 0.875, 0.3024], ["As", 0.625, 0.125, 0.3024], ["As", 0.875, 0.375, 0.3024], ["As", 0.625, 0.625, 0.3024], ["As", 0.875, 0.875, 0.3024], ["Ga", 0.0, 0.0, 0.2592], ["Ga", 0.25, 0.25, 0.2592], ["Ga", 0.0, 0.5, 0.2592], ["Ga", 0.25, 0.75, 0.2592], ["Ga", 0.5, 0.0, 0.2592], ["Ga", 0.75, 0.25, 0.2592], ["Ga", 0.5, 0.5, 0.2592], ["Ga", 0.75, 0.75, 0.2592], ["As", 0.125, 0.375, 0.216], ["As", 0.375, 0.125, 0.216], ["As", 0.125, 0.875, 0.216], ["As", 0.375, 0.625, 0.216], ["As", 0.625, 0.375, 0.216], ["As", 0.875, 0.125, 0.216], ["As", 0.625, 0.875, 0.216], ["As", 0.875, 0.625, 0.216], ["Ga", 0.0, 0.25, 0.1728], ["Ga", 0.25, 0.0, 0.1728], ["Ga", 0.0, 0.75, 0.1728], ["Ga", 0.25, 0.5, 0.1728], ["Ga", 0.5, 0.25, 0.1728], ["Ga", 0.75, 0.0, 0.1728], ["Ga", 0.5, 0.75, 0.1728], ["Ga", 0.75, 0.5, 0.1728], ["As", 0.125, 0.125, 0.1296], ["As", 0.375, 0.375, 0.1296], ["As", 0.125, 0.625, 0.1296], ["As", 0.375, 0.875, 0.1296], ["As", 0.625, 0.125, 0.1296], ["As", 0.875, 0.375, 0.1296], ["As", 0.625, 0.625, 0.1296], ["As", 0.875, 0.875, 0.1296], ["Ga", 0.0057, 0.9945, 0.0845], ["Ga", 0.2466, 0.2529, 0.0828], ["Ga", 0.0026, 0.4931, 0.0857], ["Ga", 0.2571, 0.7446, 0.0851], ["Ga", 0.4989, 0.0067, 0.0858], ["Ga", 0.7528, 0.2467, 0.087], ["Ga", 0.5044, 0.4936, 0.0847], ["Ga", 0.7574, 0.7478, 0.0848], ["As", 0.1323, 0.3874, 0.04], ["As", 0.3846, 0.1266, 0.0369], ["As", 0.1369, 0.8676, 0.0387], ["As", 0.387, 0.624, 0.0404], ["As", 0.6305, 0.3633, 0.0416], ["As", 0.8795, 0.1262, 0.0432], ["As", 0.6485, 0.9023, 0.0452], ["As", 0.881, 0.619, 0.0393], ["Ga", 0.9946, 0.2628, 0.0015], ["Ga", 0.293, 0.9679, 0.9955], ["Ga", 0.0305, 0.7195, 0.9959], ["Ga", 0.266, 0.5481, 0.9816], ["Ga", 0.5313, 0.2298, 0.989], ["Ga", 0.7484, 0.0377, 0.9918], ["Ga", 0.5229, 0.7731, 0.0107], ["Ga", 0.7774, 0.4642, 0.9992], ["O", 0.6286, 0.4098, 0.7113], ["O", 0.4421, 0.5449, 0.5508], ["O", 0.3641, 0.8822, 0.5726], ["O", 0.7054, 0.5115, 0.9503], ["Nb", 0.3359, 0.3229, 0.9263], ["Nb", 0.5081, 0.7778, 0.6941], ["Nb", 0.8973, 0.0025, 0.8433], ["O", 0.7696, 0.9593, 0.5431], ["Y", 0.6963, 0.8227, 0.5908], ["Y", 0.2433, 0.89, 0.5217], ["Y", 0.7731, 0.5363, 0.6744], ["O", 0.8032, 0.7252, 0.6453], ["Y", 0.419, 0.0691, 0.7024], ["Y", 0.764, 0.3153, 0.826], ["Nb", 0.6092, 0.264, 0.7388], ["O", 0.201, 0.9149, 0.7606], ["O", 0.9146, 0.3858, 0.7011], ["Y", 0.0498, 0.6069, 0.5286], ["O", 0.1819, 0.3977, 0.9045], ["O", 0.0961, 0.5694, 0.8636], ["Y", 0.6, 0.98, 0.8465], ["O", 0.238, 0.9968, 0.9407], ["O", 0.4615, 0.1934, 0.7534], ["Nb", 0.535, 0.7023, 0.8359], ["Nb", 0.1474, 0.0804, 0.7593], ["Y", 0.4055, 0.272, 0.8189], ["O", 0.4279, 0.396, 0.8824], ["O", 0.8526, 0.4721, 0.6163], ["O", 0.2663, 0.997, 0.8548], ["O", 0.1115, 0.5636, 0.7296], ["O", 0.4882, 0.8484, 0.8107], ["O", 0.2103, 0.1787, 0.7979], ["O", 0.8977, 0.6392, 0.9003], ["Nb", 0.9554, 0.4722, 0.7458], ["O", 0.224, 0.6669, 0.7873], ["O", 0.8627, 0.0407, 0.6815], ["Y", 0.006, 0.4811, 0.9213], ["O", 0.4781, 0.9504, 0.9013], ["O", 0.6029, 0.1611, 0.69], ["O", 0.4053, 0.1745, 0.9421], ["Y", 0.2214, 0.1656, 0.594], ["Nb", 0.593, 0.4527, 0.9146], ["O", 0.9687, 0.4154, 0.5408], ["O", 0.258, 0.412, 0.8237], ["Y", 0.7929, 0.74, 0.7712], ["Nb", 0.352, 0.0569, 0.8967], ["O", 0.7732, 0.1179, 0.8545], ["Y", 0.037, 0.9833, 0.9337], ["O", 0.281, 0.3321, 0.4765], ["O", 0.7687, 0.9345, 0.8026], ["O", 0.8897, 0.3686, 0.4492], ["O", 0.6054, 0.7335, 0.5396], ["O", 0.0822, 0.8041, 0.539], ["Nb", 0.2198, 0.5014, 0.7748], ["O", 0.0367, 0.5891, 0.468], ["O", 0.8446, 0.4392, 0.786], ["O", 0.5401, 0.7863, 0.6355], ["O", 0.9652, 0.8148, 0.9568], ["O", 0.8199, 0.8585, 0.7205], ["Y", 0.8427, 0.0387, 0.7486], ["Y", 0.5224, 0.5368, 0.7547], ["Nb", 0.8908, 0.8533, 0.6682], ["O", 0.9467, 0.702, 0.806], ["O", 0.5935, 0.9875, 0.6062], ["O", 0.3457, 0.4481, 0.7455], ["O", 0.7417, 0.1986, 0.7656], ["O", 0.275, 0.2132, 0.8805], ["O", 0.8692, 0.6095, 0.7259], ["O", 0.1093, 0.5956, 0.9683], ["O", 0.3751, 0.7341, 0.8662], ["O", 0.5042, 0.3678, 0.9543], ["O", 0.2326, 0.1162, 0.7129], ["Nb", 0.4349, 0.9334, 0.6184], ["O", 0.4661, 0.4836, 0.4811], ["O", 0.3552, 0.7198, 0.4919], ["Y", 0.7826, 0.7877, 0.9282], ["O", 0.6215, 0.6594, 0.7071], ["O", 0.9902, 0.0125, 0.7958], ["O", 0.9313, 0.3328, 0.8746], ["O", 0.5805, 0.3572, 0.7915], ["O", 0.7845, 0.8584, 0.4624], ["Nb", 0.9357, 0.3442, 0.5927], ["O", 0.6847, 0.3445, 0.8863], ["Y", 0.2996, 0.5537, 0.8717], ["O", 0.5972, 0.0152, 0.4742], ["Y", 0.1895, 0.7467, 0.7232], ["O", 0.8496, 0.9306, 0.6156], ["O", 0.8154, 0.9961, 0.941], ["O", 0.0784, 0.3975, 0.78], ["Y", 0.8349, 0.2073, 0.9212], ["O", 0.1209, 0.8139, 0.8632], ["O", 0.0749, 0.0701, 0.6225], ["Nb", 0.3341, 0.4166, 0.5224], ["O", 0.5472, 0.9186, 0.7178], ["O", 0.0789, 0.3129, 0.6187], ["O", 0.6693, 0.1657, 0.967], ["O", 0.0027, 0.0913, 0.8758], ["O", 0.3839, 0.6957, 0.7198], ["O", 0.0438, 0.8124, 0.6795], ["Y", 0.7247, 0.0992, 0.6403], ["O", 0.4779, 0.1257, 0.8506], ["Y", 0.1129, 0.289, 0.8504], ["Y", 0.2769, 0.8379, 0.8214], ["O", 0.2826, 0.3836, 0.975], ["O", 0.5578, 0.5932, 0.8864], ["O", 0.3485, 0.5978, 0.9355], ["O", 0.6023, 0.647, 0.457], ["O", 0.3643, 0.8865, 0.6701], ["O", 0.1707, 0.0521, 0.5447], ["O", 0.4349, 0.5783, 0.8135], ["O", 0.0086, 0.1436, 0.7351], ["O", 0.1007, 0.1661, 0.4537], ["O", 0.6189, 0.7505, 0.9633], ["Y", 0.9874, 0.9972, 0.5652], ["O", 0.8914, 0.37, 0.9688], ["O", 0.0036, 0.1649, 0.9556], ["O", 0.9428, 0.0266, 0.488], ["O", 0.2099, 0.5117, 0.5334], ["O", 0.8944, 0.8653, 0.8742], ["O", 0.64, 0.7982, 0.8726], ["Y", 0.4594, 0.7628, 0.9263], ["O", 0.775, 0.1783, 0.4776], ["O", 0.8453, 0.2373, 0.631], ["O", 0.3984, 0.8502, 0.9819], ["O", 0.3776, 0.0875, 0.6309], ["O", 0.3326, 0.2991, 0.5602], ["O", 0.3493, 0.9209, 0.4576], ["Nb", 0.4961, 0.6443, 0.5112], ["Y", 0.96, 0.244, 0.4969], ["Nb", 0.0023, 0.7043, 0.8589], ["O", 0.6418, 0.6496, 0.7943], ["Y", 0.002, 0.1837, 0.6687], ["Nb", 0.7588, 0.0016, 0.4895], ["O", 0.9328, 0.1907, 0.5588]]}, "structure_after_r2scan": {"lattice_angstrom": [[11.336, 0.0, 0.0], [0.0, 11.336, 0.0], [0.0, 0.0, 32.807]], "sites_fractional": [["Ga", 0.0202, 0.0259, 0.4369], ["Ga", 0.226, 0.2498, 0.4327], ["Ga", 0.9781, 0.494, 0.4296], ["Ga", 0.3076, 0.7712, 0.4359], ["Ga", 0.4845, 0.9921, 0.4355], ["Ga", 0.7809, 0.2625, 0.43], ["Ga", 0.5223, 0.5146, 0.4302], ["Ga", 0.7127, 0.7433, 0.4306], ["As", 0.1199, 0.3828, 0.3876], ["As", 0.3729, 0.1339, 0.3936], ["As", 0.1299, 0.8685, 0.3986], ["As", 0.3804, 0.6235, 0.3885], ["As", 0.6307, 0.3705, 0.3912], ["As", 0.8806, 0.1181, 0.3869], ["As", 0.6074, 0.8779, 0.3867], ["As", 0.8588, 0.6293, 0.3902], ["Ga", 0.0017, 0.2507, 0.3449], ["Ga", 0.2493, 0.9992, 0.3497], ["Ga", 0.9983, 0.7515, 0.3493], ["Ga", 0.2474, 0.4999, 0.3452], ["Ga", 0.498, 0.2492, 0.347], ["Ga", 0.7472, 0.9975, 0.3456], ["Ga", 0.4979, 0.7487, 0.3432], ["Ga", 0.749, 0.4998, 0.3453], ["As", 0.125, 0.125, 0.3024], ["As", 0.375, 0.375, 0.3024], ["As", 0.125, 0.625, 0.3024], ["As", 0.375, 0.875, 0.3024], ["As", 0.625, 0.125, 0.3024], ["As", 0.875, 0.375, 0.3024], ["As", 0.625, 0.625, 0.3024], ["As", 0.875, 0.875, 0.3024], ["Ga", 0.0, 0.0, 0.2592], ["Ga", 0.25, 0.25, 0.2592], ["Ga", 0.0, 0.5, 0.2592], ["Ga", 0.25, 0.75, 0.2592], ["Ga", 0.5, 0.0, 0.2592], ["Ga", 0.75, 0.25, 0.2592], ["Ga", 0.5, 0.5, 0.2592], ["Ga", 0.75, 0.75, 0.2592], ["As", 0.125, 0.375, 0.216], ["As", 0.375, 0.125, 0.216], ["As", 0.125, 0.875, 0.216], ["As", 0.375, 0.625, 0.216], ["As", 0.625, 0.375, 0.216], ["As", 0.875, 0.125, 0.216], ["As", 0.625, 0.875, 0.216], ["As", 0.875, 0.625, 0.216], ["Ga", 0.0, 0.25, 0.1728], ["Ga", 0.25, 0.0, 0.1728], ["Ga", 0.0, 0.75, 0.1728], ["Ga", 0.25, 0.5, 0.1728], ["Ga", 0.5, 0.25, 0.1728], ["Ga", 0.75, 0.0, 0.1728], ["Ga", 0.5, 0.75, 0.1728], ["Ga", 0.75, 0.5, 0.1728], ["As", 0.125, 0.125, 0.1296], ["As", 0.375, 0.375, 0.1296], ["As", 0.125, 0.625, 0.1296], ["As", 0.375, 0.875, 0.1296], ["As", 0.625, 0.125, 0.1296], ["As", 0.875, 0.375, 0.1296], ["As", 0.625, 0.625, 0.1296], ["As", 0.875, 0.875, 0.1296], ["Ga", 0.0057, 0.9932, 0.0848], ["Ga", 0.2469, 0.2518, 0.083], ["Ga", 0.0016, 0.4935, 0.0858], ["Ga", 0.2568, 0.7433, 0.0851], ["Ga", 0.4978, 0.0061, 0.0863], ["Ga", 0.7529, 0.2456, 0.0875], ["Ga", 0.5035, 0.4935, 0.0851], ["Ga", 0.7558, 0.7477, 0.0851], ["As", 0.1292, 0.3845, 0.0407], ["As", 0.3798, 0.122, 0.0371], ["As", 0.132, 0.8626, 0.0389], ["As", 0.3826, 0.618, 0.0405], ["As", 0.627, 0.3603, 0.0428], ["As", 0.8773, 0.1227, 0.0443], ["As", 0.6444, 0.8978, 0.0458], ["As", 0.8746, 0.6151, 0.0396], ["Ga", 0.9918, 0.2574, 0.0019], ["Ga", 0.2879, 0.9604, 0.9964], ["Ga", 0.0257, 0.7114, 0.9966], ["Ga", 0.2568, 0.5325, 0.9837], ["Ga", 0.5288, 0.2253, 0.9916], ["Ga", 0.7435, 0.0309, 0.9941], ["Ga", 0.5176, 0.7681, 0.0114], ["Ga", 0.7726, 0.4578, 0.9999], ["O", 0.6207, 0.3948, 0.7123], ["O", 0.4439, 0.5404, 0.5512], ["O", 0.3568, 0.8735, 0.5715], ["O", 0.6922, 0.5013, 0.9519], ["Nb", 0.3282, 0.3093, 0.9266], ["Nb", 0.4989, 0.7602, 0.6922], ["Nb", 0.8837, 0.9923, 0.8437], ["O", 0.7705, 0.9541, 0.5435], ["Y", 0.6948, 0.8134, 0.5897], ["Y", 0.2401, 0.8882, 0.5194], ["Y", 0.7651, 0.5213, 0.6751], ["O", 0.7955, 0.7139, 0.6472], ["Y", 0.4229, 0.0523, 0.7018], ["Y", 0.756, 0.3051, 0.8281], ["Nb", 0.6063, 0.2504, 0.7402], ["O", 0.1857, 0.8971, 0.7628], ["O", 0.8987, 0.3739, 0.7042], ["Y", 0.0536, 0.6033, 0.5287], ["O", 0.1719, 0.3858, 0.9047], ["O", 0.0888, 0.5639, 0.8659], ["Y", 0.5874, 0.9678, 0.8463], ["O", 0.2309, 0.9875, 0.942], ["O", 0.4601, 0.1758, 0.7539], ["Nb", 0.5221, 0.6915, 0.8358], ["Nb", 0.1431, 0.0648, 0.7594], ["Y", 0.3952, 0.2592, 0.818], ["O", 0.4196, 0.3832, 0.8827], ["O", 0.8498, 0.4584, 0.618], ["O", 0.2529, 0.9842, 0.8569], ["O", 0.0997, 0.5489, 0.7313], ["O", 0.4711, 0.8376, 0.8118], ["O", 0.2021, 0.1647, 0.7986], ["O", 0.8881, 0.6294, 0.9022], ["Nb", 0.9424, 0.4619, 0.7479], ["O", 0.214, 0.6509, 0.7891], ["O", 0.8553, 0.0263, 0.6803], ["Y", 0.9995, 0.4712, 0.9222], ["O", 0.4696, 0.9392, 0.9021], ["O", 0.6067, 0.144, 0.6919], ["O", 0.3975, 0.1616, 0.9421], ["Y", 0.2221, 0.1576, 0.5934], ["Nb", 0.5827, 0.4425, 0.9154], ["O", 0.9714, 0.4135, 0.5424], ["O", 0.2469, 0.3973, 0.8247], ["Y", 0.7836, 0.7312, 0.7722], ["Nb", 0.344, 0.0457, 0.8974], ["O", 0.7601, 0.1059, 0.8566], ["Y", 0.0318, 0.9736, 0.9341], ["O", 0.2724, 0.3277, 0.4789], ["O", 0.7582, 0.9265, 0.8022], ["O", 0.8934, 0.3666, 0.4512], ["O", 0.6015, 0.7291, 0.5394], ["O", 0.0798, 0.8037, 0.5398], ["Nb", 0.2088, 0.486, 0.7758], ["O", 0.0421, 0.5848, 0.4685], ["O", 0.8328, 0.4341, 0.7889], ["O", 0.5341, 0.7725, 0.6338], ["O", 0.9599, 0.8054, 0.9569], ["O", 0.8245, 0.8471, 0.7221], ["Y", 0.8368, 0.0293, 0.748], ["Y", 0.5123, 0.5218, 0.7549], ["Nb", 0.8876, 0.8399, 0.6681], ["O", 0.9363, 0.6914, 0.8072], ["O", 0.5913, 0.9736, 0.6067], ["O", 0.3345, 0.431, 0.747], ["O", 0.7396, 0.1894, 0.7678], ["O", 0.2654, 0.2015, 0.8814], ["O", 0.8571, 0.5983, 0.7274], ["O", 0.1019, 0.585, 0.9692], ["O", 0.363, 0.7205, 0.8672], ["O", 0.4945, 0.3562, 0.9552], ["O", 0.2397, 0.0957, 0.7158], ["Nb", 0.4312, 0.9198, 0.6171], ["O", 0.4632, 0.4781, 0.4814], ["O", 0.3496, 0.7139, 0.4924], ["Y", 0.7755, 0.7818, 0.9299], ["O", 0.6086, 0.6393, 0.7053], ["O", 0.9794, 0.0116, 0.797], ["O", 0.9221, 0.321, 0.8753], ["O", 0.5714, 0.3444, 0.7919], ["O", 0.7863, 0.855, 0.4626], ["Nb", 0.9366, 0.3367, 0.5925], ["O", 0.6766, 0.3342, 0.8881], ["Y", 0.2916, 0.5388, 0.8725], ["O", 0.6003, 0.0141, 0.4746], ["Y", 0.1794, 0.7303, 0.7242], ["O", 0.8526, 0.9153, 0.615], ["O", 0.8084, 0.9855, 0.9436], ["O", 0.0652, 0.3856, 0.7824], ["Y", 0.8282, 0.1949, 0.9224], ["O", 0.105, 0.8077, 0.8667], ["O", 0.0769, 0.0576, 0.6217], ["Nb", 0.3338, 0.412, 0.5233], ["O", 0.5443, 0.8965, 0.7178], ["O", 0.0771, 0.3029, 0.6202], ["O", 0.6655, 0.1595, 0.9693], ["O", 0.9868, 0.0791, 0.8781], ["O", 0.3722, 0.6822, 0.7186], ["O", 0.0396, 0.7964, 0.6791], ["Y", 0.7213, 0.0892, 0.6389], ["O", 0.4665, 0.1141, 0.8507], ["Y", 0.1034, 0.2745, 0.8512], ["Y", 0.2608, 0.8251, 0.8237], ["O", 0.2725, 0.3668, 0.9752], ["O", 0.5471, 0.5813, 0.8863], ["O", 0.3413, 0.5809, 0.9372], ["O", 0.6014, 0.6426, 0.4579], ["O", 0.3622, 0.8741, 0.669], ["O", 0.17, 0.0489, 0.5435], ["O", 0.4257, 0.5629, 0.8143], ["O", 0.0082, 0.1244, 0.7322], ["O", 0.104, 0.1594, 0.4538], ["O", 0.6109, 0.7429, 0.9636], ["Y", 0.9876, 0.986, 0.5634], ["O", 0.8861, 0.363, 0.9702], ["O", 0.9985, 0.1564, 0.9565], ["O", 0.9469, 0.021, 0.489], ["O", 0.2118, 0.5076, 0.5368], ["O", 0.8769, 0.8536, 0.8739], ["O", 0.6261, 0.7856, 0.8722], ["Y", 0.4507, 0.7494, 0.927], ["O", 0.7809, 0.1747, 0.4788], ["O", 0.8427, 0.2252, 0.6302], ["O", 0.3929, 0.843, 0.9826], ["O", 0.3781, 0.075, 0.6306], ["O", 0.3338, 0.2952, 0.5618], ["O", 0.3525, 0.9164, 0.4578], ["Nb", 0.4922, 0.6402, 0.5107], ["Y", 0.9674, 0.2393, 0.4969], ["Nb", 0.9899, 0.6948, 0.8606], ["O", 0.6278, 0.643, 0.7931], ["Y", 0.998, 0.167, 0.6662], ["Nb", 0.7611, 0.9982, 0.4894], ["O", 0.9351, 0.1866, 0.559]]}, "definitions": "The barrier for holes is the channel's valence edge less the insulator's, and that for electrons is the insulator's conduction edge less the channel's. By our own rule, the glass's valence edge passes over one filled level for every 20 anions, which in oxides usually puts it 0.2 to 0.7 eV under the highest, and with nitrogen can put it further. Its conduction edge passes over up to as many empty levels that are spread over fewer than ten atoms.", "run_times": ["r²SCAN and HSE06 on the channel's crystal in our DFT code (8 atoms): 46 s on 16 vCPUs (Intel Xeon).", "melt, quench and vibrations of the glass with PET-MAD, 6 runs (99 atoms): 999 to 1,893 s each on 4 vCPUs (AMD EPYC, Intel Xeon).", "r²SCAN relaxation of the glass in our DFT code, 6 runs (99 atoms): 93 to 601 s each on 16 vCPUs (AMD EPYC, Intel Xeon).", "levels of the glass in our DFT code, once with HSE06 and twice with dielectric-dependent PBE0, 6 runs (99 atoms): 321 to 788 s each on 16 vCPUs (AMD EPYC, Intel Xeon).", "melt and quench of the insulator on the channel with PET-MAD, 10 runs (222 atoms): 497 to 1,052 s each on 16 vCPUs (AMD EPYC, Intel Xeon).", "r²SCAN relaxation of the stack in our DFT code, 10 runs (222 atoms): 207 to 585 s each on 16 vCPUs (AMD EPYC, Intel Xeon)."]}